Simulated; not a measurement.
{"formula": "LiTaO2", "space_group": "P6_3/mmc", "property": "Seebeck coefficient against doping and temperature", "of": {"carriers": "electrons"}, "method": {"name": "Boltzmann equation at a constant relaxation time, on r²SCAN's bands with spin–orbit coupling", "program": "The DFT code and BoltzTraP2 26.3.1", "known_error": "In our only tests with gaps over 1 eV in r²SCAN, on three oxides and TiCoSb, whose gaps reach 2.2 eV, it fell short of all 14 measured coefficients, typically by a third. Our checks add no k-points between the lines that a note describes, so a value can occasionally be off by several times what they show, above all where many bands cross near an edge, as in a supercell."}, "notes": ["Each mass is that of one parabolic band with as many electrons and the same conductivity or Seebeck coefficient.", "The values without an axis are for grains of all orientations side by side.", "While one sign of carrier conducts, the coefficient depends on how the relaxation time changes with energy, and not on its length. The second set of values has scattering in proportion to the density of states, which in doped crystals missed measurements by more, nearly always falling short, and sometimes had the wrong sign.", "Doping only moves the Fermi level in the static crystal's bands, which is crude at 10²¹ per cm³. Phonon drag and polarons are left out, and whether the crystal can be so doped or so heated isn't calculated.", "The remaining notes are on the crystal's structure and ground state.", "The gap in r²SCAN is typically 20 to 30% too narrow, by our tests.", "With spin–orbit coupling a gap in r²SCAN is usually too narrow, so it needn't be nearer the real one than the gap without."], "caution": "Some of these results are doubtful; see the notes after them.", "values": {"net_doping_per_cm3": [1e+18, 1e+19, 1e+20, 1e+21], "seebeck_coefficient_microvolt_per_K": {"300 K": [-616, -419, -236, -112], "600 K": [-739, -541, -346, -166], "900 K": [-790, -591, -394, -202]}, "seebeck_coefficient_with_scattering_by_density_of_states_microvolt_per_K": {"300 K": [-531, -334, -149, -92], "600 K": [-672, -474, -284, -144], "900 K": [-746, -548, -354, -179]}, "seebeck_coefficient_by_axis_microvolt_per_K": {"a": {"300 K": [-618, -421, -238, -111], "600 K": [-738, -540, -345, -165], "900 K": [-789, -591, -393, -201]}, "c": {"300 K": [null, null, null, -156], "600 K": [-755, -557, -366, -194], "900 K": [-804, -606, -408, -212]}}, "conductivity_over_relaxation_time_1e18_per_ohm_m_s": {"300 K": [0.013, 0.13, 1.2, 9.8], "600 K": [0.011, 0.11, 1.1, 10], "900 K": [0.011, 0.11, 1.1, 11]}, "conductivity_over_relaxation_time_by_axis_1e18_per_ohm_m_s": {"a": {"300 K": [0.019, 0.19, 1.8, 14], "600 K": [0.016, 0.16, 1.5, 15], "900 K": [0.015, 0.15, 1.5, 15]}, "c": {"300 K": [null, null, null, 1.0], "600 K": [0.0014, 0.014, 0.13, 1.4], "900 K": [0.0014, 0.014, 0.14, 1.5]}}, "undoped_seebeck_coefficient_microvolt_per_K": {"900 K": 573}, "undoped_seebeck_coefficient_with_scattering_by_density_of_states_microvolt_per_K": {"900 K": 1017}, "undoped_seebeck_coefficient_by_axis_microvolt_per_K": {"a": {"900 K": 517}, "c": {"900 K": null}}, "undoped_conductivity_over_relaxation_time_1e18_per_ohm_m_s": {"900 K": 5.4e-05}, "undoped_conductivity_over_relaxation_time_by_axis_1e18_per_ohm_m_s": {"a": {"900 K": 7e-05}, "c": {"900 K": null}}, "undoped_carriers_of_each_sign_per_cm3": {"900 K": 1200000000000000.0}, "fermi_level_above_the_conduction_band_bottom_eV": {"300 K": [-0.12, -0.06, 0.01, 0.1], "600 K": [-0.31, -0.19, -0.06, 0.09], "900 K": [-0.51, -0.33, -0.15, 0.06]}, "conductivity_mass_in_electron_masses": {"300 K": [2.1, 2.1, 2.3, 2.9], "600 K": [2.6, 2.6, 2.6, 2.7], "900 K": [2.7, 2.7, 2.7, 2.7]}, "seebeck_mass_in_electron_masses": {"300 K": [2.6, 2.6, 2.8, 4.2], "600 K": [3.4, 3.4, 3.4, 3.5], "900 K": [3.3, 3.3, 3.3, 3.2]}, "highest_power_factor_over_relaxation_time_1e10_W_per_m_K2_s": {"300 K": 12, "600 K": 28, "900 K": 43}, "doping_at_that_power_factor_per_cm3": {"300 K": 1e+21, "600 K": 1e+21, "900 K": 1e+21}, "seebeck_coefficient_at_that_power_factor_microvolt_per_K": {"300 K": -112, "600 K": -166, "900 K": -202}, "gap_of_these_bands_eV": 1.91}, "structure": {"cell": {"a": 2.891, "c": 10.48}, "sites": [["Li", "2a", 0, 0, 0], ["Ta", "2c", "1/3", "2/3", 0.25], ["O", "4f", "1/3", "2/3", 0.6227]], "relaxed_in": "r²SCAN", "starting_structure": "a calculated one from the Alexandria database"}, "ground_state": {"method": "r²SCAN", "program": "dft", "energy_above_hull_meV_per_atom": 0, "magnetic_order": "none"}, "notes_on_the_results": {"notes": ["The bands have a gap of 1.91 eV, against a gap of 2.13 eV without spin–orbit coupling.", "Within 0.3 eV of their bottom, the conduction bands have minima at Γ (one valley) and at A (one valley, 0.04 eV higher). Valleys with a barrier of under 15 meV between them count as one. Where two bands cross, the interpolation can make the crossing look like a valley.", "The sums count the calculated bands' states within 1.2 eV of the band edges, with BoltzTraP2's limit on the Fermi function's argument (fd._FD_XMAX) set to 60. For the second set, our script finds the mean squared velocity at each energy in bins of 0.005 meV, on up to eight randomly shifted k-meshes.", "BoltzTraP2 interpolated the bands from 165 k-points that symmetry leaves distinct, and misses further points near the edges by about 1 meV. The crystal's lattice planes lie up to 10.5 Å apart, so each k-point near a band edge was put on a line of 16 across the zone, at right angles to those planes. As a check, the sums were repeated with lines of half as many, and with a Fourier series that is smoother from one line to the next, each time with other random shifts. That changes the given tables of Seebeck coefficients and conductivities by 4% or less, with a coefficient's size taken as at least 86 μV/K and at most 500. Any that it changes by over 5%, or doesn't give, is null, as is an axis's coefficient wherever its conductivity is. So is any mass or power factor that rests on one, or itself changes by over 10%, or whose best doping isn't settled.", "The undoped values hang on the gap, and the coefficient above all on the assumption that electrons and holes have the same relaxation time. At 900 K they hold only for a perfect crystal, since a real one's defects can outnumber so few carriers. At 300 and 600 K so few carriers cross the gap that they aren't given.", "The highest power factor is sought among the dopings of 10¹⁷ to 10²¹ per cm³ that give the coefficient the carriers' own sign, and leave the Fermi level within 0.5 eV of the gap. At 300, 600 and 900 K it is still rising at one of those limits."]}, "run_times": {"this_property": ["r²SCAN+SOC single point with band energies (8 atoms, 192 k-points, bands at 63 k-points): 8 s on 16 vCPUs (AMD EPYC).", "r²SCAN+SOC single point with band energies, 2 runs (8 atoms, 192 k-points): 13 s (bands at 34 k-points) and 58 s (bands at 94 k-points) on 4 vCPUs.", "BoltzTraP2, band interpolation and Boltzmann transport, 3 runs (8 atoms, 8 bands): from 16 s (105 irreducible k-points) to 34 s (165 irreducible k-points) on 4 vCPUs (AMD EPYC), summing to 72 s.", "BoltzTraP2, band interpolation and search for valleys (8 atoms, 8 bands, 77 irreducible k-points): 2 s on 4 vCPUs (Intel Xeon).", "Together these used 12 vCPU-minutes."]}}